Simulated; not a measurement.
{"material": "amorphous SiO₂/largely crystalline HfO₂ with an oxide layer of 50% Ba and 50% P", "family": "dipole layers between amorphous silica and largely crystalline hafnia", "design": {"dopant": "P", "codopant": "Ba", "share": 50}, "added_cations_1e14_per_cm2": {"Ba": 3.63, "P": 3.63}, "method": "Learned potentials made this structure. NEP89 quenched the two films, and PET-MAD relaxed them, and then, with every mass set to 25 u, melted the middle of the stack at 5000 K, held it at 3200 K for 4.5 ps, cooled it to 1400 K in 9 ps and then to 100 K, and relaxed it. r²SCAN at 500 eV (PAW, Γ point, dipole correction) then relaxed it for up to 12 steps, towards 0.12 eV/Å. Atoms tagged 0 stayed where the potentials put them, and those tagged 2 moved as one body. The undoped stacks' and crystalline oxides' values were calculated beforehand in the DFT code, with the same PAW files. A threshold shift is the vacuum step of a blank, which is the same stack with a layer of HfO₂, less this stack's. In trials with P alone, no chain of bonds joined the silica to the hafnia in 3 of 16 cells. The shift of such a cell is that of two separate faces with the oxide between them, and not of a bonded gate stack.", "check_against_measurements": "This method missed its check: for six elements, differences between mean shifts were 0.32 V off, where 0.25 was allowed and predicting no change gives 0.44. That supports a large change's direction, and not its size. The other quantities are unchecked. No measured shift was compared for Ba. No measured shift was compared for P.", "limits": "There is no silicon channel, gate metal or fixed charge, and the layer was put at the interface by hand. The potentials have no explicit long-range electrostatics. PET-MAD's energies favour large dipoles more than r²SCAN's do, so it probably exaggerates differences between layers. The slab's free faces can set its gap. The melt's height is fixed by an assumed volume for each oxide, which the added thickness mostly repeats.", "note": "This is one small glass. Its step scatters from glass to glass by 0.6 to 1.2 V, depending on the layer, so only the mean of many is a prediction. A state's shares are as the DFT code divides it among the atoms, and another division would give other shares.", "zero_of_the_shifts": "The blank only adds HfO₂ to HfO₂, which should shift nothing, yet its vacuum step lies 0.26 ± 0.05 V from that of the stack with no layer, for an unknown cause. So the zero of these shifts is unsure by about that much, and those from the blank were mostly more negative than the measured ones.", "threshold_shift_of_all_cells_V": {"mean": -0.84, "standard_error": 0.082, "cells": 128, "mean_from_the_stack_with_no_layer": -0.575}, "r2SCAN": {"vacuum_step_hafnia_less_silica_eV": -0.673, "slab_gap_eV": 4.231, "highest_filled_state_shares": {"O": 0.96, "Si": 0.01, "Hf": 0.02, "Ba": 0.01, "P": 0.01}, "lowest_empty_state_shares": {"O": 0.4, "Si": 0.0, "Hf": 0.6, "Ba": 0.0, "P": 0.0}, "threshold_shift_V": -0.789, "largest_force_left_eV_per_angstrom": 0.095, "dopants": {"Ba": {"effective_coordination_number": 5.41, "oxygen_bond_angstrom": 2.712, "share_of_its_oxygens_on_Si": 0.7, "share_of_its_oxygens_on_Hf": 0.1}, "P": {"effective_coordination_number": 3.87, "oxygen_bond_angstrom": 1.538, "share_of_its_oxygens_on_Si": 0.44, "share_of_its_oxygens_on_Hf": 0.25}}, "Si_O_Si_bridges": 41, "oxygens_on_one_Si": 15, "O_O_bonds": 0}, "structure_from_the_learned_potentials": {"cell_angstrom": [10.5, 10.5, 30.0], "elements": "O Si O O O O O O O O O O O Si Si Si O O Si Si O O O O Si Si O Si Si O Si O Si O O O O Si O Si Si O O O Si O O O O O Si O O O O O O O Si O Si O Si O O Si Si Si Si O O O Hf O O Hf Hf O O O O O O O O O O O O Hf O O O Hf O Hf O O O O O O Hf O Hf O O Hf Hf Hf O O Hf O O O Hf Hf O O O O Hf O Hf Hf O Hf O Hf O Hf O O Hf Hf O O O Hf O O O Hf Ba O Ba P P O O Ba O P O Ba O O O O O O O O O P", "tags": "0110011100010000110011011111000110010011100000101001011000011110001100111112112222211121222111121121222111221121222211221121212211222112221112121111111111111111111111", "positions_angstrom": [[9.02, 7.674, 6.103], [6.823, 7.368, 11.63], [3.504, 9.904, 12.838], [6.569, 7.898, 8.712], [5.704, 0.952, 7.754], [0.957, 10.194, 13.293], [6.041, 6.3, 10.608], [2.271, 1.475, 10.081], [7.184, 9.766, 6.165], [5.627, 4.313, 5.536], [6.888, 3.154, 7.421], [4.101, 6.649, 17.426], [9.786, 10.264, 6.062], [10.114, 6.482, 6.441], [3.222, 9.884, 6.383], [6.782, 3.162, 5.793], [2.922, 0.734, 15.017], [10.146, 7.978, 13.413], [4.653, 4.762, 6.802], [9.652, 3.538, 6.077], [1.224, 6.717, 10.672], [3.501, 8.111, 10.721], [3.261, 10.345, 7.935], [5.815, 2.358, 9.824], [9.172, 6.567, 13.657], [2.116, 7.831, 9.835], [2.179, 1.943, 12.87], [2.407, 0.453, 13.48], [9.175, 4.836, 8.699], [6.327, 1.685, 5.302], [5.993, 0.391, 6.23], [7.246, 0.034, 9.749], [2.174, 3.618, 13.132], [0.166, 2.249, 5.936], [3.303, 5.57, 6.378], [1.605, 9.365, 9.669], [5.41, 5.811, 7.768], [2.508, 6.942, 6.795], [4.919, 10.48, 10.769], [5.511, 2.534, 16.485], [7.613, 9.007, 9.355], [2.224, 7.022, 8.387], [3.272, 8.268, 6.302], [9.987, 6.098, 8.033], [8.67, 9.215, 6.593], [1.891, 0.118, 5.761], [7.918, 8.263, 10.79], [4.352, 3.371, 7.639], [6.947, 1.418, 12.014], [10.084, 5.055, 5.63], [0.534, 0.724, 6.465], [10.013, 4.544, 10.079], [1.067, 7.062, 6.083], [5.246, 4.165, 16.49], [9.89, 5.808, 12.35], [8.748, 9.251, 8.215], [8.274, 3.358, 5.221], [9.363, 3.619, 7.66], [5.638, 2.512, 8.227], [5.452, 8.419, 19.231], [6.243, 0.969, 10.675], [5.612, 8.345, 12.215], [0.415, 5.412, 11.218], [4.597, 10.316, 5.662], [0.81, 0.624, 8.094], [6.348, 6.304, 8.968], [4.862, 5.229, 17.663], [4.349, 9.213, 11.581], [2.168, 0.381, 8.984], [7.698, 5.417, 8.963], [7.63, 6.606, 12.805], [1.354, 4.178, 11.787], [0.184, 7.576, 19.611], [0.21, 9.18, 21.071], [7.024, 0.665, 20.354], [1.968, 0.786, 24.346], [2.114, 10.196, 20.618], [0.226, 6.295, 21.121], [3.718, 7.184, 24.778], [3.717, 9.991, 24.719], [7.216, 9.993, 24.726], [7.219, 1.935, 24.777], [3.718, 4.742, 24.724], [5.496, 2.866, 19.648], [9.068, 3.605, 18.999], [3.857, 6.126, 20.648], [8.958, 4.788, 22.77], [9.157, 6.299, 19.121], [8.967, 7.51, 22.962], [8.967, 0.788, 24.349], [5.466, 10.036, 22.765], [7.391, 3.548, 21.073], [1.758, 6.38, 19.101], [5.469, 9.859, 20.641], [1.916, 8.842, 19.174], [1.968, 6.036, 24.351], [8.963, 8.768, 19.168], [3.918, 4.413, 18.684], [8.957, 10.037, 22.764], [9.319, 1.126, 19.272], [7.216, 4.744, 24.732], [5.467, 4.788, 22.769], [5.469, 0.787, 24.35], [6.137, 6.399, 15.264], [5.481, 4.754, 20.538], [3.682, 8.82, 21.124], [3.718, 1.932, 24.776], [0.219, 3.373, 23.25], [0.2, 2.444, 18.343], [1.847, 4.97, 20.614], [1.966, 4.784, 22.768], [10.186, 3.281, 16.36], [3.72, 8.622, 23.247], [1.969, 2.258, 22.959], [5.468, 7.509, 22.965], [1.965, 10.033, 22.763], [3.514, 7.506, 19.241], [9.031, 4.914, 20.647], [0.216, 9.992, 24.716], [0.219, 7.184, 24.776], [6.125, 5.564, 18.662], [3.976, 0.661, 20.135], [0.218, 8.621, 23.246], [6.738, 2.088, 17.437], [7.218, 3.378, 23.253], [8.83, 10.129, 20.572], [7.219, 7.186, 24.779], [3.719, 3.373, 23.25], [0.211, 3.749, 21.177], [7.452, 2.349, 19.306], [0.22, 1.933, 24.775], [8.967, 6.038, 24.354], [5.47, 2.26, 22.964], [7.165, 6.036, 20.797], [7.345, 7.341, 19.211], [5.469, 6.037, 24.354], [8.968, 2.261, 22.962], [0.217, 4.742, 24.721], [7.263, 8.771, 21.101], [3.419, 2.519, 19.366], [3.479, 3.55, 21.11], [1.968, 7.507, 22.961], [1.6, 3.669, 18.985], [7.218, 8.627, 23.25], [7.723, 0.539, 14.405], [1.542, 8.434, 14.989], [6.002, 4.205, 13.518], [2.931, 0.752, 16.596], [7.116, 7.497, 15.685], [1.171, 3.85, 14.427], [8.509, 7.271, 15.044], [4.02, 8.054, 15.2], [1.616, 1.316, 17.092], [0.337, 9.047, 14.348], [5.754, 2.107, 14.991], [0.014, 1.801, 11.067], [1.549, 1.345, 19.727], [9.869, 9.827, 15.168], [7.349, 7.494, 17.203], [9.522, 5.153, 14.695], [6.559, 8.863, 15.271], [9.439, 2.735, 13.961], [3.44, 9.941, 17.073], [4.005, 1.894, 17.092], [3.573, 4.266, 13.335], [10.15, 3.717, 14.876]]}, "structure_after_r2SCAN": {"cell_angstrom": [10.5, 10.5, 30.0], "elements": "O Si O O O O O O O O O O O Si Si Si O O Si Si O O O O Si Si O Si Si O Si O Si O O O O Si O Si Si O O O Si O O O O O Si O O O O O O O Si O Si O Si O O Si Si Si Si O O O Hf O O Hf Hf O O O O O O O O O O O O Hf O O O Hf O Hf O O O O O O Hf O Hf O O Hf Hf Hf O O Hf O O O Hf Hf O O O O Hf O Hf Hf O Hf O Hf O Hf O O Hf Hf O O O Hf O O O Hf Ba O Ba P P O O Ba O P O Ba O O O O O O O O O P", "tags": "0110011100010000110011011111000110010011100000101001011000011110001100111112112222211121222111121121222111221121222211221121212211222112221112121111111111111111111111", "positions_angstrom": [[9.02, 7.674, 6.103], [6.777, 7.348, 11.577], [3.388, 9.852, 12.644], [6.569, 7.898, 8.712], [5.704, 0.952, 7.754], [0.814, 10.1, 13.058], [5.986, 6.275, 10.573], [2.278, 1.467, 10.08], [7.184, 9.766, 6.165], [5.627, 4.313, 5.536], [6.888, 3.154, 7.421], [3.724, 6.473, 16.992], [9.786, 10.264, 6.062], [10.114, 6.482, 6.441], [3.222, 9.884, 6.383], [6.782, 3.162, 5.793], [2.702, 0.53, 14.818], [9.917, 7.956, 13.263], [4.653, 4.762, 6.802], [9.652, 3.538, 6.077], [1.201, 6.713, 10.652], [3.519, 8.058, 10.614], [3.261, 10.345, 7.935], [5.823, 2.359, 9.82], [9.063, 6.469, 13.552], [2.093, 7.823, 9.813], [2.059, 1.888, 12.755], [2.258, 0.365, 13.267], [9.175, 4.836, 8.699], [6.327, 1.685, 5.302], [5.993, 0.391, 6.23], [7.265, 0.033, 9.746], [2.106, 3.552, 13.029], [0.166, 2.249, 5.936], [3.303, 5.57, 6.378], [1.596, 9.361, 9.665], [5.41, 5.811, 7.768], [2.508, 6.942, 6.795], [4.909, 10.462, 10.667], [5.19, 2.382, 16.089], [7.612, 9.005, 9.35], [2.224, 7.022, 8.387], [3.272, 8.268, 6.302], [9.987, 6.098, 8.033], [8.67, 9.215, 6.593], [1.891, 0.118, 5.761], [7.903, 8.239, 10.772], [4.352, 3.371, 7.639], [6.901, 1.396, 12.003], [10.084, 5.055, 5.63], [0.534, 0.724, 6.465], [10.0, 4.52, 10.053], [1.067, 7.062, 6.083], [4.942, 4.008, 16.098], [9.892, 5.746, 12.304], [8.748, 9.251, 8.215], [8.274, 3.358, 5.221], [9.363, 3.619, 7.66], [5.638, 2.512, 8.227], [5.029, 8.246, 18.828], [6.23, 0.952, 10.65], [5.572, 8.337, 12.12], [0.414, 5.383, 11.17], [4.597, 10.316, 5.662], [0.81, 0.624, 8.094], [6.348, 6.304, 8.968], [4.488, 5.064, 17.255], [4.326, 9.193, 11.458], [2.168, 0.381, 8.984], [7.698, 5.417, 8.963], [7.579, 6.495, 12.673], [1.341, 4.134, 11.677], [-0.231, 7.402, 19.151], [-0.207, 8.98, 20.636], [6.6, 0.469, 19.891], [1.553, 0.607, 23.906], [1.685, 10.018, 20.201], [-0.182, 6.122, 20.663], [3.302, 7.006, 24.337], [3.302, 9.813, 24.278], [6.801, 9.815, 24.286], [6.804, 1.756, 24.336], [3.303, 4.564, 24.283], [5.103, 2.686, 19.188], [8.673, 3.432, 18.581], [3.448, 5.964, 20.19], [8.543, 4.61, 22.33], [8.717, 6.132, 18.704], [8.552, 7.332, 22.522], [8.552, 0.61, 23.908], [5.051, 9.858, 22.324], [6.983, 3.361, 20.637], [1.353, 6.217, 18.655], [5.037, 9.695, 20.205], [1.491, 8.694, 18.73], [1.553, 5.858, 23.91], [8.549, 8.606, 18.744], [3.531, 4.236, 18.245], [8.542, 9.859, 22.324], [8.903, 0.941, 18.878], [6.801, 4.566, 24.291], [5.052, 4.61, 22.329], [5.054, 0.609, 23.909], [5.97, 6.29, 14.876], [5.062, 4.573, 20.113], [3.253, 8.644, 20.685], [3.302, 1.754, 24.336], [-0.196, 3.195, 22.81], [-0.182, 2.262, 18.065], [1.456, 4.819, 20.178], [1.55, 4.606, 22.327], [9.923, 2.994, 16.027], [3.305, 8.444, 22.807], [1.554, 2.08, 22.518], [5.053, 7.331, 22.524], [1.55, 9.855, 22.323], [3.097, 7.358, 18.79], [8.621, 4.746, 20.217], [-0.2, 9.814, 24.275], [-0.196, 7.006, 24.336], [5.735, 5.411, 18.263], [3.539, 0.477, 19.682], [-0.197, 8.443, 22.806], [6.474, 1.921, 16.968], [6.803, 3.2, 22.813], [8.414, 9.94, 20.151], [6.804, 7.008, 24.338], [3.304, 3.195, 22.81], [-0.2, 3.563, 20.724], [7.057, 2.169, 18.896], [-0.196, 1.755, 24.335], [8.551, 5.86, 23.913], [5.055, 2.082, 22.524], [6.748, 5.851, 20.42], [6.918, 7.187, 18.87], [5.054, 5.859, 23.914], [8.553, 2.083, 22.522], [-0.198, 4.564, 24.281], [6.842, 8.594, 20.668], [3.016, 2.346, 18.934], [3.106, 3.394, 20.671], [1.553, 7.329, 22.52], [1.236, 3.516, 18.577], [6.802, 8.449, 22.81], [7.595, 0.555, 14.453], [1.364, 8.331, 14.776], [5.925, 4.063, 13.225], [2.724, 0.529, 16.373], [6.909, 7.393, 15.366], [1.059, 3.797, 14.296], [8.382, 7.11, 14.96], [3.851, 7.914, 14.847], [1.445, 1.106, 16.932], [0.18, 8.995, 14.153], [5.376, 1.927, 14.596], [-0.117, 1.783, 11.031], [1.085, 1.223, 19.474], [9.776, 9.812, 15.007], [6.899, 7.462, 16.887], [9.341, 4.988, 14.531], [6.446, 8.748, 14.826], [9.424, 2.649, 13.56], [3.261, 9.722, 16.829], [3.779, 1.699, 16.794], [3.488, 4.224, 13.247], [10.021, 3.578, 14.606]]}, "run_times": ["melt and quench of 2 cells with the learned potential PET-MAD, 64 runs (166 atoms): 2,567 to 7,205 s each on 4 vCPUs (AMD EPYC, Intel Xeon).", "r²SCAN relaxation, 128 runs (166 atoms): 124 to 1,775 s each on 16 vCPUs (AMD EPYC, Intel Xeon).", "HSE06 single point, 4 runs (166 atoms): 391 to 830 s each on 16 vCPUs (AMD EPYC)."]}